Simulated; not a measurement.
{"formula": "V4CuAuC2", "space_group": "P-6m2", "property": "orbital make-up of the electronic states", "method": {"name": "r²SCAN, with Löwdin's projections of the states", "program": "our DFT code", "known_error": "In our tests on 61 crystals, our DFT code and VASP agreed within 0.05 eV on a centre and 1 point on a share nine times in ten, but another choice of orbitals often changes a share by 10 to 60% of itself, and typically moves a centre by 0.1 eV, or by 0.3 for an early metal's d and 0.7 for a metal's p."}, "notes": ["Our DFT code projects the states on free atoms' orbitals, made orthogonal by Löwdin's method, and our own script averages over energy, so counts and shares are approximate.", "A shell's centre is the mean energy of the middle 80% of its filled states, over all its element's atoms, and its marks are the means around their 10% and 90% points. Its count includes its share of the bonds, so a formally empty shell has one too.", "Energies are from the Fermi level, and states are counted down to −12 eV, or −17 for V 3d and C 2p. A shell may have gaps between its marks, so its centre is a mean and needn't be a level. Weight in a distant band can pull a mark far out, and the centre too.", "Densities of states are of both spins, and are converged to about 5%, except beside narrow peaks and in dips. Those at the Fermi level are averaged over about 0.1 eV, so beside a steep edge they take in its tail.", "The rest of the states lies in shells that aren't named, such as most elements' outer s, or in no orbital, as between the atoms. Most metals' empty p shells aren't projected on, so their neighbours' counts and shares take in part of that weight.", "These states are calculated without spin–orbit coupling, which would split Au 5d."], "structure": {"cell": {"a": 2.902, "c": 12.998}, "sites": [["V", "2g", 0, 0, 0.3262], ["V", "2h", "1/3", "2/3", 0.1589], ["Cu", "1a", 0, 0, 0], ["Au", "1d", "1/3", "2/3", 0.5], ["C", "2i", "2/3", "1/3", 0.2426]], "relaxed_in": "r²SCAN", "starting_structure": "a calculated one from the Open Quantum Materials Database"}, "values": {"filled_shells": {"V 3d": {"electrons_per_atom": 3.9, "centre_eV": -2.52, "lower_mark_eV": -6.5, "upper_mark_eV": -0.4}, "Cu 3d": {"electrons_per_atom": 9.7, "centre_eV": -3.03, "lower_mark_eV": -3.7, "upper_mark_eV": -2.0}, "Au 5d": {"electrons_per_atom": 9.6, "centre_eV": -5.04, "lower_mark_eV": -6.5, "upper_mark_eV": -3.0}, "C 2p": {"electrons_per_atom": 3.3, "centre_eV": -4.65, "lower_mark_eV": -6.3, "upper_mark_eV": -3.3}}, "states_at_the_fermi_level_per_eV_per_atom": 0.71, "mean_states_per_eV_per_atom_in_ranges_from_the_fermi_level": {"−1.5 to 0 eV": 0.73, "−0.3 to 0 eV": 0.66, "0 to 0.3 eV": 0.64, "0 to 1.5 eV": 0.76}, "shares_at_the_fermi_level_percent": {"V 3d": 79, "Cu 3d": 5, "C 2p": 2, "Au 5d": 2, "the rest": 11}, "states_at_the_fermi_level_per_eV_per_atom_of_its_element": {"V 3d": 1.12, "Cu 3d": 0.3, "Au 5d": 0.1, "C 2p": 0.059}}, "ground_state": {"method": "r²SCAN", "program": "our DFT code", "energy_above_hull_meV_per_atom": 95, "magnetic_order": "none"}, "notes_on_the_results": {"notes": ["Within 1.5 eV of the Fermi level the density of states, per eV and atom and averaged over about 0.1 eV, is highest (1.24) at +1.00 eV. It stays above half of that from +0.38 to +1.33 eV. Within 1.5 eV of the Fermi level it is lowest (0.49) at −0.35 eV."]}, "run_times": {"this_property": ["Our DFT code, r²SCAN single point with density of states (8 atoms, 588 k-points, 3,380-point k-mesh for the density of states): 94 s on 4 vCPUs (Intel Xeon)."]}}